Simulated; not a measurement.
{"formula": "Ce2CdN2Te2", "space_group": "P4_2/nmc", "property": "Bader charges", "method": {"name": "r²SCAN, with Bader's analysis of the density", "program": "our DFT code", "known_error": "In our tests on over 100 crystals, our DFT code's and VASP's mean charges of an element differed by 0.01 e in the median, and by about 0.3 e at most, in perchlorates, where our DFT code's match a calculation with all the electrons."}, "notes": ["A Bader charge is not an oxidation state: in a salt it's usually smaller, and in an alloy it also counts how the atoms share the space.", "Our own script averages the atoms' charges, and gives any maximum of the density on a bond between two like atoms of a non-metal or metalloid to those atoms.", "The values leave out spin–orbit coupling.", "The remaining notes are on the crystal's structure and ground state.", "With spin–orbit coupling a gap in r²SCAN is usually too narrow, so it needn't be nearer the real one than the gap without."], "caution": "The crystal's structure or ground state is in some doubt; see the notes after the results.", "structure": {"origin_choice": 2, "cell": {"a": 4.075, "c": 19.895}, "sites": [["Ce", "4d", 0.25, 0.25, 0.0542], ["Cd", "2a", 0.75, 0.25, 0.75], ["N", "4c", 0.75, 0.25, 0.5006], ["Te", "4d", 0.25, 0.25, 0.3481]], "relaxed_in": "r²SCAN", "starting_structure": "a calculated one, made by putting other elements into a structure from the Materials Project or the Crystallography Open Database and relaxing it with the learned potential PET-OMat"}, "values": {"mean_charges_e": {"Ce": 1.98, "Cd": 0.6, "N": -1.44, "Te": -0.85}, "mean_basin_volumes_Å3": {"Ce": 18.5, "Cd": 23.1, "N": 13.3, "Te": 39.3}}, "ground_state": {"method": "r²SCAN", "program": "our DFT code", "energy_above_hull_meV_per_atom": 45, "magnetic_order": "none"}, "notes_on_the_results": {"notes": ["The remaining notes are on the crystal's structure and ground state.", "Without spin–orbit coupling, a narrow gap in r²SCAN of a compound of Sb, Te, Hg or Tl can be too wide as well as too narrow."]}, "run_times": {"this_property": ["Our DFT code, r²SCAN single point with Bader charges (14 atoms, 128 k-points): 82 s on 4 vCPUs (Intel Xeon)."]}}